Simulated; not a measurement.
{"formula": "CaPd6Al12", "space_group": "R-3m", "property": "electric field gradients and quadrupole couplings", "method": {"name": "r²SCAN", "program": "our DFT code", "known_error": "In our tests on 74 crystals, 83 quadrupole couplings of various elements lay typically 10% from the measured ones, and within 25% four times in five, though small ones can be far off."}, "notes": ["The gradients are for atoms at rest. Vzz is the tensor's principal value of largest size. A coupling is the size of eQVzz/h, for the isotope's tabulated quadrupole moment Q (Stone, IAEA, INDC(NDS)-0833, 2021). A site's number counts its element's sites in the structure's order.", "The gradient at Pd is what is left of large parts that cancel. In our repeats of gradients over 0.3 × 10²¹ V/m² that passed our other checks, our DFT code's and VASP's sizes differed by over a quarter at 3 of 36 sites of Pd and 12 of 55 of Pt."], "caution": "Some of these results are doubtful; see the notes after them.", "values": {"sites": {"Ca": {"Vzz_1e21_V_per_m2": -1.81, "asymmetry": 0.0, "isotope": "43Ca", "quadrupole_coupling_size_MHz": 1.78, "highest_NQR_line_MHz": 0.382}, "Pd": {"Vzz_1e21_V_per_m2": -2.14, "asymmetry": 0.77, "isotope": "105Pd", "quadrupole_coupling_size_MHz": 34.1, "highest_NQR_line_MHz": 9.37}, "Al1": {"Vzz_1e21_V_per_m2": -1.83, "asymmetry": 0.79, "Vzz_axis": "at right angles to c (towards a neighbouring Al)", "isotope": "27Al", "quadrupole_coupling_size_MHz": 6.49, "highest_NQR_line_MHz": 1.77}, "Al2": {"Vzz_1e21_V_per_m2": 1.74, "asymmetry": 0.27, "Vzz_axis": "at right angles to c", "isotope": "27Al", "quadrupole_coupling_size_MHz": 6.17, "highest_NQR_line_MHz": 1.83}}}, "structure": {"cell": {"a": 11.348, "c": 8.673}, "sites": [["Ca", "3a", 0, 0, 0], ["Pd", "18h", 0.1415, 0.8585, 0.5796], ["Al", "18g", 0.3838, 0, 0.5], ["Al", "18h", 0.0857, 0.9143, 0.3173]], "relaxed_in": "r²SCAN", "starting_structure": "a calculated one from the Alexandria database"}, "ground_state": {"method": "r²SCAN", "program": "our DFT code", "energy_above_hull_meV_per_atom": 103, "magnetic_order": "none"}, "notes_on_the_results": {"notes": ["By Löwdin's projections, Al1's p orbital along the axis of Vzz holds 0.79 electrons, and the two across it 0.71 each on average; Al2's p orbital along the axis of Vzz holds 0.65 electrons, and the two across it 0.77 each on average. These counts move charge from anions to cations, so they compare only between sites with like neighbours, and to about 0.03 electron. In our tests an imbalance of under 0.2 electron followed the gradient poorly.", "At Ca and Pd, a coarser mesh of k-points may change the gradient by up to a quarter, or by 0.04 × 10²¹ V/m² where it is small."]}, "run_times": {"this_property": ["Our DFT code, r²SCAN single point with electric field gradients, 2 runs (19 atoms): 9 s (7×7×7 k-mesh) and 18 s (9×9×9 k-mesh) on 16 vCPUs (Intel Xeon).", "Our DFT code, r²SCAN single point (19 atoms, 7×7×7 k-mesh): 10 s on 16 vCPUs (AMD EPYC).", "Together these used 9.9 vCPU-minutes."]}}